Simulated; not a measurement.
{"formula": "CaNi(SeO4)2", "space_group": "R-3", "property": "infrared spectrum", "method": {"name": "r²SCAN+U (U = 2.4 eV on Ni), from the harmonic vibrations at Γ and the Born charges, with those charges from Berry phases, and with the electronic permittivity in HSE06", "program": "dft", "known_error": "In our tests of r²SCAN on 200 measured infrared and Raman lines of 41 crystals, half of the frequencies were within 1.6% and nine in ten within 7%, soft ones worst, but no intensity was compared with a measurement; none of those tests was on a magnet."}, "notes": ["In our tests HSE06's electronic permittivity was 5% below the measured one in MnO, and 7 to 25% below PBEsol+U's in four oxides.", "By symmetry, the optical modes are 5Ag + 5Eg, seen in Raman spectra alone; and 6Au + 6Eu, seen in infrared spectra alone.", "Only a few kinds of bond are examined in naming a mode's motion, so it may also stretch others.", "An imaginary frequency means that in r²SCAN+U the crystal would distort along that vibration.", "The lines are at their harmonic, transverse frequencies, and a negative one is imaginary. Stability away from Γ wasn't calculated. Intensities are areas, averaged over directions and for a mole of the formula as it's written. A relative one has the largest as 100, and is null where symmetry forbids the line. Brackets give the direction of the field that is absorbed. Only the main shares of the kinetic energy are given.", "The remaining notes are on the crystal's structure and ground state.", "In our tests on oxides of divalent Mn or Ni, the gap in r²SCAN with a U was mostly too narrow, by up to 1.8 eV.", "r²SCAN+U can choose the wrong magnetic order, or give one to a crystal that really has none."], "caution": "The crystal's structure or ground state is in some doubt; see the notes after the results.", "values": {"infrared_active_lines": 12, "strongest_line_cm-1": null, "as_calculated_for_the_unstable_structure": {"strongest_line_cm-1": 851, "its_intensity_km_per_mol": 1896, "total_intensity_km_per_mol": 5233, "highest_polar_longitudinal_frequency_cm-1": 922, "lines": [{"frequency_cm-1": -63, "symmetry": "Eu (⊥ c)", "relative_intensity": 24, "raman_active": false, "kinetic_energy": "Ca 62%, O 35%"}, {"frequency_cm-1": 100, "symmetry": "Au (∥ c)", "relative_intensity": 13, "raman_active": false, "kinetic_energy": "Ca 86%"}, {"frequency_cm-1": 123, "symmetry": "Eu (⊥ c)", "relative_intensity": 5, "raman_active": false, "kinetic_energy": "O 66%, Ca 26%", "motion": "turns SeO₄ groups"}, {"frequency_cm-1": 135, "symmetry": "Eg", "relative_intensity": null, "raman_active": true, "kinetic_energy": "Se 57%, O 43%", "motion": "shifts SeO₄ groups"}, {"frequency_cm-1": 168, "symmetry": "Ag", "relative_intensity": null, "raman_active": true, "kinetic_energy": "Se 68%, O 32%", "motion": "shifts SeO₄ groups"}, {"frequency_cm-1": 199, "symmetry": "Eg", "relative_intensity": null, "raman_active": true, "kinetic_energy": "O 98%", "motion": "turns SeO₄ groups"}, {"frequency_cm-1": 217, "symmetry": "Au (∥ c)", "relative_intensity": 3, "raman_active": false, "kinetic_energy": "Ni 58%, O 36%"}, {"frequency_cm-1": 232, "symmetry": "Eu (⊥ c)", "relative_intensity": 13, "raman_active": false, "kinetic_energy": "Ni 68%, O 22%"}, {"frequency_cm-1": 311, "symmetry": "Au (∥ c)", "relative_intensity": 0, "raman_active": false, "kinetic_energy": "O 65%, Ni 20%"}, {"frequency_cm-1": 318, "symmetry": "Ag", "relative_intensity": null, "raman_active": true, "kinetic_energy": "O 98%", "motion": "turns SeO₄ groups"}, {"frequency_cm-1": 337, "symmetry": "Eu (⊥ c)", "relative_intensity": 7, "raman_active": false, "kinetic_energy": "O 87%", "motion": "bends SeO₄ groups"}, {"frequency_cm-1": 375, "symmetry": "Eg", "relative_intensity": null, "raman_active": true, "kinetic_energy": "O 98%", "motion": "bends SeO₄ groups"}, {"frequency_cm-1": 407, "symmetry": "Au (∥ c)", "relative_intensity": 25, "raman_active": false, "kinetic_energy": "O 77%, Se 16%", "motion": "bends SeO₄ groups"}, {"frequency_cm-1": 442, "symmetry": "Ag", "relative_intensity": null, "raman_active": true, "kinetic_energy": "O 93%", "motion": "bends SeO₄ groups"}, {"frequency_cm-1": 443, "symmetry": "Eg", "relative_intensity": null, "raman_active": true, "kinetic_energy": "O 81%, Se 19%", "motion": "bends SeO₄ groups"}, {"frequency_cm-1": 445, "symmetry": "Eu (⊥ c)", "relative_intensity": 40, "raman_active": false, "kinetic_energy": "O 76%, Se 20%", "motion": "bends SeO₄ groups"}, {"frequency_cm-1": 828, "symmetry": "Au (∥ c)", "relative_intensity": 15, "raman_active": false, "kinetic_energy": "O 96%", "motion": "stretches Se–O"}, {"frequency_cm-1": 837, "symmetry": "Ag", "relative_intensity": null, "raman_active": true, "kinetic_energy": "O 100%", "motion": "stretches Se–O symmetrically"}, {"frequency_cm-1": 850, "symmetry": "Eg", "relative_intensity": null, "raman_active": true, "kinetic_energy": "O 80%, Se 20%", "motion": "stretches Se–O antisymmetrically"}, {"frequency_cm-1": 851, "symmetry": "Eu (⊥ c)", "relative_intensity": 100, "raman_active": false, "kinetic_energy": "O 81%, Se 19%", "motion": "stretches Se–O antisymmetrically"}, {"frequency_cm-1": 869, "symmetry": "Au (∥ c)", "relative_intensity": 30, "raman_active": false, "kinetic_energy": "O 85%, Se 15%", "motion": "stretches Se–O antisymmetrically"}, {"frequency_cm-1": 898, "symmetry": "Ag", "relative_intensity": null, "raman_active": true, "kinetic_energy": "O 78%, Se 22%", "motion": "stretches Se–O antisymmetrically"}]}}, "structure": {"cell": {"a": 4.87, "c": 21.099}, "sites": [["Ca", "3a", 0, 0, 0], ["Ni", "3b", 0, 0, 0.5], ["Se", "6c", 0, 0, 0.2465], ["O", "6c", 0, 0, 0.3246], ["O", "18f", 0.0046, 0.3282, 0.7748]], "relaxed_in": "r²SCAN+U (U = 2.4 eV on Ni)", "starting_structure": "a calculated one from the Alexandria database"}, "ground_state": {"method": "r²SCAN+U", "program": "dft", "energy_above_hull_meV_per_atom": 91, "magnetic_order": "ferromagnetic", "kind_of_order_is_decided_in_this_method": false}, "notes_on_the_results": {"notes": ["No line or strength counts as a value, since the structure is unstable.", "The Born charges, as means over directions and each element's atoms, are 2.59 for Ca, 2.33 for Ni, 3.49 for Se and −1.49 for O. A line's dipole needn't follow from the mean Born charges, since their principal values run from −2.21 to −1.00 for O.", "The remaining notes are on the crystal's structure and ground state.", "The magnetic order is undecided, since the lowest states are too close to rank with confidence.", "The gap depends on the order: in r²SCAN+U and on the same k-points, another state, with opposed spins and no net moment, has a gap that is 0.06 eV wider."]}, "run_times": {"this_property": ["r²SCAN+U finite-difference Γ-point phonons with their ground state (12 atoms, 81 k-points, spin-polarised): 2.9 min on 16 vCPUs (Intel Xeon).", "r²SCAN+U single point with Berry-phase polarisation (12 atoms, 5×5×5 k-mesh, spin-polarised): 17 s on 4 vCPUs (Intel Xeon).", "r²SCAN+U single point with Berry-phase polarisation, 12 runs (12 atoms, 5×5×5 k-mesh, spin-polarised): 10 to 38 s each on 16 vCPUs, summing to 5.8 min.", "HSE06 single point (12 atoms, 25 k-points, spin-polarised): 20 s on 16 vCPUs (Intel Xeon).", "HSE06 DFPT permittivity and Born charges with their ground state (12 atoms, 25 k-points, further k-points of its own for the field's response, spin-polarised): 78 s on 16 vCPUs (AMD EPYC).", "Together these used 2.8 vCPU-hours."]}}